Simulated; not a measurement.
{"formula": "CdZnTe2", "space_group": "P3m1", "property": "spontaneous polarisation and its reversal", "method": {"name": "r²SCAN+rVV10, with a search for a non-polar structure from which the Berry phase could be followed, at 0 K", "program": "The DFT code, with our own scripts for that search", "known_error": "In our tests on eight crystals a second program repeated the reference's energy within about 4 meV per atom, but those references all had sound paths to their crystals, and lay less than 200 meV per atom above them."}, "notes": ["The reference was relaxed with its symmetry held, and is given with its own axes, origin and order of sites.", "The search went on to far references, which take a large shear, or a shift of over 1.2 Å for some atom or 0.56 Å as a root mean square.", "The values leave out spin–orbit coupling.", "The remaining notes are on the crystal's structure and ground state.", "The gap in r²SCAN+rVV10 is typically 20 to 30% too narrow, by our tests.", "With spin–orbit coupling a gap in r²SCAN+rVV10 is usually too narrow, so it needn't be nearer the real one than the gap without."], "caution": "Some of these results are doubtful; see the notes after them.", "values": {"spontaneous_polarisation_μC_per_cm2": null, "switching_barrier_upper_bound_meV_per_atom": null, "polar_well_depth_upper_bound_meV_per_atom": null, "ideal_switching_field_upper_bound_MV_per_cm": null, "reference_energy_above_the_crystal_meV_per_atom": 208, "reference_structure": {"space_group": "P-6m2", "cell": {"a": 4.684, "c": 6.586}, "sites": [["Cd", "1a", 0, 0, 0], ["Zn", "1d", "1/3", "2/3", 0.5], ["Te", "1b", 0, 0, 0.5], ["Te", "1c", "1/3", "2/3", 0]]}}, "structure": {"cell": {"a": 4.434, "c": 7.355}, "sites": [["Cd", "1a", 0, 0, 0], ["Zn", "1b", "1/3", "2/3", 0.4924], ["Te", "1a", 0, 0, 0.3819], ["Te", "1b", "1/3", "2/3", 0.8508]], "relaxed_in": "r²SCAN+rVV10", "starting_structure": "a calculated one from the Alexandria database"}, "ground_state": {"method": "r²SCAN+rVV10", "program": "dft", "energy_above_hull_meV_per_atom": 25, "magnetic_order": "none"}, "notes_on_the_results": {"notes": ["No polarisation or barrier is given. The reference is a non-polar structure halfway to the reversed crystal, but it has no gap, or one under 0.15 eV, in r²SCAN+rVV10 (whose gaps are usually too narrow). Each atom is taken straight to a nearby place of its kind in the reversed copy, so routes on which a group turns far, and most on which layers slide, aren't tried.", "With no path to it, a reference this high says little of how firmly the crystal is polar, and no depth is given for the polar well.", "A far one, in space group P4/mmm, lies 220 meV per atom above the crystal. It gives no polarisation, since it has no gap, or one under 0.15 eV, in r²SCAN+rVV10 (whose gaps are usually too narrow).", "The remaining notes are on the crystal's structure and ground state.", "Another structure of this formula, one from the Materials Project in space group I-42d, lies 22 meV per atom below the crystal."]}, "run_times": {"this_property": ["r²SCAN+rVV10 relaxation, 6 runs (4 atoms): from 10 s (75 k-points, 7 steps) to 16 s (75 k-points, 14 steps) on 4 vCPUs (AMD EPYC), summing to 75 s.", "r²SCAN+rVV10 relaxation, 4 runs (4 atoms): from 12 s (1,936 k-points, 4 steps) to 55 s (2,048 k-points, 7 steps) on 16 vCPUs, summing to 98 s.", "The learned potential PET-OMat, screening of polarisation-switching paths (4 atoms, 2 paths): 12 s on 4 vCPUs (AMD EPYC).", "Together these used 32 vCPU-minutes."]}}